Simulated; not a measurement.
{"formula": "NaZnMoO4(OH)", "space_group": "Pnma", "property": "band gap under pressure", "method": {"name": "r²SCAN, from cells of slightly less and more volume with the shape and atoms relaxed, at 0 K", "program": "dft", "known_error": "In our tests of r²SCAN on nine mostly stiff crystals without moments, the gap's dE/d ln V was on average 1.0 eV from the measured one and its dE/dP 7 meV per GPa, though a soft crystal's error per GPa can be many times that."}, "notes": ["The remaining notes are on the crystal's structure and ground state.", "In a wide-gap oxide of Ti, V, Nb, Ta, Mo or W, the gap in r²SCAN is typically 0 to 15% below the measured edge of absorption, by our tests."], "caution": "Some of these results are doubtful; see the notes after them.", "structure": {"cell": {"a": 7.83, "b": 6.124, "c": 9.218}, "sites": [["Na", "4c", 0.1374, 0.25, 0.3123], ["Zn", "4a", 0, 0, 0], ["Mo", "4c", 0.124, 0.25, 0.6709], ["O", "4c", 0.1324, 0.25, 0.0653], ["O", "4c", 0.3151, 0.25, 0.5629], ["O", "4c", 0.4536, 0.25, 0.9517], ["O", "8d", 0.1141, 0.0133, 0.7806], ["H", "4c", 0.2465, 0.25, 0.0229]], "relaxed_in": "r²SCAN", "starting_structure": "a measured one from the Crystallography Open Database"}, "values": {"gap_slope_with_pressure_meV_per_GPa": -66.8, "gap_slope_with_log_volume_eV": 4.13, "least_direct_gap_slope_with_log_volume_eV": 4.61, "hydrostatic_bulk_modulus_GPa": 61.9}, "ground_state": {"method": "r²SCAN", "program": "dft", "energy_above_hull_meV_per_atom": 0, "band_gap_eV": 3.44, "magnetic_order": "none"}, "notes_on_the_results": {"notes": ["With 2% less and more volume (steps of 0.02 in ln V), and the shape and atoms relaxed, the pressure changes by +1.30 and −1.17 GPa, which is a bulk modulus of 61.9 GPa. Each 1% of volume changes a by 0.29%, b by 0.41% and c by 0.31%.", "The r²SCAN gap changes by −83 meV when squeezed and by +82 meV when stretched, so dE/d ln V is 4.13 eV and dE/dP is −66.8 meV per GPa.", "The least direct gap changes by −92 meV when squeezed and by +92 meV when stretched, so its dE/d ln V is 4.61 eV and its dE/dP is −74.6 meV per GPa.", "Its elastic constants didn't settle whether the structure is mechanically stable, and these results are for it with its symmetry kept."]}, "run_times": {"this_property": ["r²SCAN relaxation in a fixed cell, 6 runs (36 atoms, 90 k-points): from 16 s (4 steps) to 95 s (5 steps) on 16 vCPUs, summing to 4.0 min.", "r²SCAN single point with band energies, 3 runs (36 atoms, 24 k-points, bands at 47 k-points): 14 to 21 s each on 16 vCPUs (Intel Xeon), summing to 51 s.", "Together these used 77 vCPU-minutes."]}}